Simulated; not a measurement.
{"formula": "VPd5Zn4", "space_group": "P4/mmm", "property": "magnetic ground state among collinear orders", "method": {"name": "r²SCAN", "program": "dft", "known_error": "On metals of V to Ni other than oxides and halides in our tests, it told rightly whether a magnet has a net moment or is an antiferromagnet in 82 of 96, made strong magnets' net moments 14% too large on average, and gave moments to 13 of 22 that have no magnetic order. Its competing phases and elements may have used any of our builds. Put on one zero, their energies agreed within 0.13 meV per atom in nine of ten, but about one magnetic run in fifty ended in another state."}, "notes": ["The moments are spins alone, and a site's is that within a sphere whose radius is about 0.4 of its atom's shortest bond.", "Plain r²SCAN's moments in the antiferromagnetic metals that we tested were about right where the measured ones are large, but 1 to 2 μB too high where those are about 2 μB or less. Plain r²SCAN also gives moments, small or large, to many metals that have no magnetic order."], "caution": "Some of these results are doubtful; see the notes after them.", "structure": {"cell": {"a": 2.853, "c": 17.281}, "sites": [["V", "1a", 0, 0, 0], ["Pd", "1d", 0.5, 0.5, 0.5], ["Pd", "2h", 0.5, 0.5, 0.1068], ["Pd", "2h", 0.5, 0.5, 0.3033], ["Zn", "2g", 0, 0, 0.2052], ["Zn", "2g", 0, 0, 0.4017]], "relaxed_in": "r²SCAN", "starting_structure": "a calculated one from the Alexandria database"}, "values": {"magnetic_order": "antiferromagnetic", "kind_of_order_is_decided_in_this_method": true, "net_moment_μB_per_formula_unit": 0.0, "site_moments_μB": {"V": [1.94, -1.94]}, "list_of_orders": [{"order": "spins opposed in half of the V–V pairs at 2.86 Å, all at 4.05 Å and half at 17.17 Å", "energy_meV_per_magnetic_atom": -108}, {"order": "the ground state's order (spins opposed in half of the V–V pairs at 2.86 Å, all at 4.05 Å and none at 17.17 Å)", "energy_meV_per_magnetic_atom": -97}, {"order": "spins opposed in half of the V–V pairs at 2.86 Å, all at 4.05 Å and all at 17.17 Å", "energy_meV_per_magnetic_atom": -86}, {"order": "spins opposed in all of the V–V pairs at 2.86 Å, none at 4.05 Å and all at 17.17 Å", "energy_meV_per_magnetic_atom": -48}, {"order": "parallel spins", "energy_meV_per_magnetic_atom": 0}]}, "ground_state": {"method": "r²SCAN", "program": "dft", "energy_above_hull_meV_per_atom": 8}, "notes_on_the_results": {"notes": ["By their coarse meshes of k-points, the list's energies can be several meV off.", "Spins are opposed in half of the V–V pairs at 2.85 Å and in all at 4.04 Å. The spins form alternating (100) layers, 2.9 Å apart.", "This is the lowest state found from ten collinear starts. The list's distances and energies, per V, are from rougher runs with fewer k-points, on the structure relaxed from parallel spins. With the two compared states relaxed and with the full k-points, this state lies 115 meV per V below parallel spins. The order that is lowest in the list ends 4.7 meV per V above this one. The list leaves out further states, from −46 up."]}}